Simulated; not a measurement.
{"formula": "Rb2GaTiCl6", "space_group": "C2/m", "property": "refractive index and optical absorption", "method": {"name": "r²SCAN+U+rVV10 by independent particles, moved to HSE06's gap, without excitons, local fields, phonons or spin–orbit coupling", "program": "dft", "known_error": "We have no test on magnets, and in our tests on 54 other crystals with direct gaps over 1.2 eV, it missed the refractive index measured below the gap by 3% on average."}, "notes": ["In a magnet one shift for all transitions is crude, and those within an ion's own shell, which colour many such crystals, are missing.", "The onsets share the error of HSE06's gap. In our tests on 44 magnetic insulators of 3d metals, HSE06 missed the measured gap, mostly an edge of absorption, by 0.7 eV on average, and was usually too wide.", "The remaining notes are on the crystal's structure and ground state.", "The crystal's structure is within 0.1 Å of space group I4/m.", "In our tests on five chlorides and bromides, the gap in r²SCAN with a U was up to 1.5 eV too narrow.", "r²SCAN+U+rVV10 can choose the wrong magnetic order, or give one to a crystal that really has none.", "A U can give moments to a compound with one d electron that really has none, as it does the metal SrVO₃, and VO₂, whose ions really pair.", "With a U, an order of the d orbitals can distort a crystal far more than it really does."], "caution": "The crystal's structure or ground state is in some doubt; see the notes after the results.", "structure": {"cell": {"a": 10.235, "b": 10.711, "c": 7.213, "beta": 134.69}, "sites": [["Rb", "4g", 0, 0.2506, 0], ["Ga", "2c", 0, 0, 0.5], ["Ti", "2d", 0, 0.5, 0.5], ["Cl", "4h", 0, 0.2693, 0.5], ["Cl", "4i", 0.2132, 0, 0.3842], ["Cl", "4i", 0.3262, 0, 0.0395]], "relaxed_in": "r²SCAN+U+rVV10 (U = 1.4 eV on Ti)", "starting_structure": "a calculated one from the Alexandria database"}, "values": {"refractive_index_at_long_wavelengths": 1.87, "electronic_permittivity": 3.48, "refractive_index_at_589_nm": 1.95, "refractive_index_at_589_nm_by_polarisation": {"at 3° from b": 1.92, "nearly perpendicular to the ab plane": 1.93, "at 4° from a": 1.98}, "birefringence_at_long_wavelengths": 0.034, "birefringence_at_589_nm": 0.057, "abbe_number": 12, "onset_of_direct_absorption_at_1_per_μm_eV": 3.05, "onset_above_band_gap_eV": 0.25, "onset_of_direct_absorption_at_10_per_μm_eV": 3.2, "direct_absorption_at_589_nm_per_μm": 0, "efficiency_of_an_ideal_solar_cell_0.5_μm_thick_by_direct_absorption_percent": 4.5}, "ground_state": {"method": "r²SCAN+U+rVV10", "program": "dft", "energy_above_hull_meV_per_atom": 68, "magnetic_order": "antiferromagnetic", "kind_of_order_is_decided_in_this_method": false}, "notes_on_the_results": {"notes": ["Every transition is moved up by 0.97 eV, which makes the least direct gap 2.80 eV, as in HSE06. That is also its band gap, to within 0.02 eV.", "The transition across r²SCAN+U+rVV10's least direct gap is forbidden or nearly so: its Kane energy 2|p|²/m is under 0.01 eV. The first transition at that point whose mean Kane energy is 1 eV or more lies 1.23 eV higher.", "Some polarisation reaches 1 per μm at 2.87 eV, and at 3.08 eV all of them do, a spread of 0.21 eV. The first polarisation lies at 38° from b and the last at 39° from c, 82° apart. In between, the strongest absorption falls back to 0.26 per μm, at 3.00 eV.", "Up to 10 eV, the mean ε₂, smoothed by 0.1 eV, has 6 peaks, of which the lowest in energy and the most prominent are 1.3 at 3.3 eV, 2.9 at 5.0 eV, 2.9 at 6.1 eV and 2.9 at 7.9 eV.", "Sunlight (AM1.5G) offers 3.2 mA/cm² above the band gap of 2.79 eV, of which a film 500 nm thick on a mirror, with no reflection at its front, absorbs 2.0. With only the radiative loss of a perfect absorber with that gap, a film's efficiency would be 4.5%.", "The remaining notes are on the crystal's structure and ground state.", "The crystal's relaxation began in space group R-3 with 10 atoms in the primitive cell, and didn't keep that symmetry.", "The magnetic order is undecided, since the lowest states are too close to rank with confidence. The spins lie 7.2 Å or more apart and hardly couple, so they would be paramagnetic at all but the lowest temperatures.", "The gap depends on the order: in r²SCAN+U+rVV10 and on the same k-points, another state, with a net moment of 1.0 μB per formula unit, has a gap that is 0.13 eV narrower."]}, "run_times": {"this_property": ["HSE06 single point with band energies (20 atoms, 18 k-points, bands at 6 k-points, spin-polarised): 67 s on 32 vCPUs (Intel Xeon).", "r²SCAN+U+rVV10 single point with independent-particle optics (20 atoms, 72 k-points, 36-point k-mesh for the optics, 195 bands, k·p interpolation between the k-points, spin-polarised): 1.9 min on 16 vCPUs (Intel Xeon).", "r²SCAN+U+rVV10 single point with independent-particle optics (20 atoms, 72 k-points, 1 k-point for the optics, 47 empty bands, spin-polarised): 88 s on 16 vCPUs (Intel Xeon).", "Together these used 90 vCPU-minutes."]}}